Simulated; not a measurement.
{"formula": "Sr2PdPt4Ga3", "space_group": "P-4m2", "property": "orbital make-up of the electronic states", "method": {"name": "r²SCAN, with Löwdin's projections of the states", "program": "our DFT code", "known_error": "In our tests on 61 crystals, our DFT code and VASP agreed within 0.05 eV on a centre and 1 point on a share nine times in ten, but another choice of orbitals often changes a share by 10 to 60% of itself, and typically moves a centre by 0.1 eV, or by 0.3 for an early metal's d and 0.7 for a metal's p."}, "notes": ["Our DFT code projects the states on free atoms' orbitals, made orthogonal by Löwdin's method, and our own script averages over energy, so counts and shares are approximate.", "A shell's centre is the mean energy of the middle 80% of its filled states, over all its element's atoms, and its marks are the means around their 10% and 90% points. Its count includes its share of the bonds, so a formally empty shell has one too.", "Energies are from the Fermi level, and states are counted down to −12 eV, or −17 for Ga 4s and Ga 4p. A shell may have gaps between its marks, so its centre is a mean and needn't be a level. Weight in a distant band can pull a mark far out, and the centre too.", "Densities of states are of both spins, and are converged to about 5%, except beside narrow peaks and in dips. Those at the Fermi level are averaged over about 0.1 eV, so beside a steep edge they take in its tail.", "The rest of the states lies in shells that aren't named, such as most elements' outer s, or in no orbital, as between the atoms. Most metals' empty p shells aren't projected on, so their neighbours' counts and shares take in part of that weight.", "The empty d shell of Sr is projected on for the shares, and not for the counts.", "The d shell of Sr is wide enough to take in part of the neighbours' states, so its weight at the Fermi level can be too high.", "These states are calculated without spin–orbit coupling, which would split Pt 5d."], "structure": {"cell": {"a": 4.207, "c": 11.017}, "sites": [["Sr", "2g", 0, 0.5, 0.2441], ["Pd", "1a", 0, 0, 0], ["Pt", "1c", 0.5, 0.5, 0.5], ["Pt", "1d", 0, 0, 0.5], ["Pt", "2g", 0, 0.5, 0.8516], ["Ga", "1b", 0.5, 0.5, 0], ["Ga", "2g", 0, 0.5, 0.6285]], "relaxed_in": "r²SCAN", "starting_structure": "a calculated one from the Alexandria database"}, "values": {"filled_shells": {"Pd 4d": {"electrons_per_atom": 9.4, "centre_eV": -2.71, "lower_mark_eV": -4.5, "upper_mark_eV": -1.1}, "Pt 5d": {"electrons_per_atom": 9.1, "centre_eV": -3.49, "lower_mark_eV": -5.1, "upper_mark_eV": -1.8}, "Ga 4s": {"electrons_per_atom": 1.4, "centre_eV": -6.82, "lower_mark_eV": -8.7, "upper_mark_eV": -1.5}, "Ga 4p": {"electrons_per_atom": 2.3, "centre_eV": -3.47, "lower_mark_eV": -5.8, "upper_mark_eV": -0.6}}, "states_at_the_fermi_level_per_eV_per_atom": 0.41, "mean_states_per_eV_per_atom_in_ranges_from_the_fermi_level": {"−1.5 to 0 eV": 0.52, "−0.3 to 0 eV": 0.33, "0 to 0.3 eV": 0.5, "0 to 1.5 eV": 0.45}, "shares_at_the_fermi_level_percent": {"Ga 4p": 31, "Pt 5d": 22, "Sr 4d": 18, "Pd 4d": 11, "Ga 4s": 6, "the rest": 12}, "states_at_the_fermi_level_per_eV_per_atom_of_its_element": {"Sr 4d": 0.37, "Pd 4d": 0.43, "Pt 5d": 0.22, "Ga 4s": 0.085, "Ga 4p": 0.42}}, "ground_state": {"method": "r²SCAN", "program": "our DFT code", "energy_above_hull_meV_per_atom": 70, "magnetic_order": "none"}, "notes_on_the_results": {"notes": ["Within 1.5 eV of the Fermi level the density of states, per eV and atom and averaged over about 0.1 eV, is highest (0.97) at −1.35 eV. Within 1.5 eV of the Fermi level it is lowest (0.27) at −0.30 eV."]}, "run_times": {"this_property": ["Our DFT code, r²SCAN single point with density of states, 2 runs (10 atoms, 324 k-points, 1,536-point k-mesh for the density of states): 37 to 50 s each on 16 vCPUs (AMD EPYC).", "Of these, the runs added for the analysis of the shells (methods run: r²SCAN) used 9.9 vCPU-minutes.", "Of these, the runs added for the analysis of the Fermi level (methods run: r²SCAN) used 13 vCPU-minutes.", "A calculation may also rest on runs that weren't added for it."]}}